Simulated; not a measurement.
{"formula": "Mg2VO3", "space_group": "P-3m1", "property": "relaxed structure and formation energy", "method": {"name": "r²SCAN+U (U = 1 eV on V)", "program": "dft", "known_error": "On oxides and halides with a U in our tests, it missed measured formation enthalpies by 0.03 eV per atom and volumes by 1% on average. Its competing phases and elements may have used any of our builds. Put on one zero, their energies agreed within 0.13 meV per atom in nine of ten, but about one magnetic run in fifty ended in another state."}, "notes": ["A learned potential took the relaxation's first steps, and DFT finished it. No distortion of lower symmetry was looked for, except any that an order of spins or orbitals brings, so the crystal may be unstable against one.", "The hull is built from a list of measured and predicted phases of these elements, in the same method. Most of those were relaxed by a learned potential and then loosely by DFT, which in a few left the potential's cell as it was.", "The energies of the metals with a U, and of O₂, F₂ and Cl₂, each have a shift that is fitted to measured formation enthalpies.", "A label such as O1 counts that element's sites, in the structure's order.", "The formation energy is relative to hcp Mg, V's fitted energy and O₂'s fitted energy.", "Our list of phases has no other structure of this formula, so none was compared.", "Its gap is called direct or indirect in the zone of the magnetic cell, which is 4 times as large as the crystal's primitive cell and folds its bands.", "In our tests on oxides, the gap in r²SCAN with a U missed measured ones by 0.5 eV on average, and was about as often too wide as too narrow.", "r²SCAN+U can choose the wrong magnetic order, or give one to a crystal that really has none."], "caution": "Some of these results are doubtful; see the notes after them.", "structure": {"cell": {"a": 2.983, "c": 7.427}, "sites": [["Mg", "2d", "1/3", "2/3", 0.3367], ["V", "1a", 0, 0, 0], ["O", "1b", 0, 0, 0.5], ["O", "2d", "1/3", "2/3", 0.8229]], "relaxed_in": "r²SCAN+U (U = 1 eV on V)", "before_relaxation": {"source": "a calculated one from the Open Quantum Materials Database", "space_group": "P-3m1", "cell": {"a": 3.018, "c": 7.396}, "sites": [["Mg", "2d", "1/3", "2/3", 0.3376], ["V", "1a", 0, 0, 0], ["O", "1b", 0, 0, 0.5], ["O", "2d", "1/3", "2/3", 0.8207]]}}, "values": {"formation_energy_eV_per_atom": -2.743, "energy_above_hull_meV_per_atom": 0, "band_gap_eV": 2.45, "gap_is_direct": false, "least_direct_gap_eV": 2.69, "density_g_per_cm3": 4.28, "volume_Å3_per_atom": 9.54, "magnetic_order": "antiferromagnetic", "kind_of_order_is_decided_in_this_method": true, "net_moment_μB_per_formula_unit": 0.0, "dimensions_of_bonding": 3, "is_polar": false, "nearest_neighbours_Å": {"Mg–O": 2.09, "V–O": 2.17}, "neighbours": {"Mg": "6 O (3 at 2.09 and 3 at 2.11 Å) [MgO₆ octahedron]", "V": "6 O at 2.17 Å [VO₆ octahedron, angles 87 to 93°]", "O1": "6 Mg at 2.11 Å", "O2": "3 Mg at 2.09 Å and 3 V at 2.17 Å"}, "shortest_distances_of_other_pairs_Å": {"Mg–Mg": 2.98, "V–V": 2.98, "Mg–V": 3.04}, "lowest_mixture_of_other_formulas": [{"formula": "MgO", "space_group": "Fm-3m", "share_of_atoms": 0.556, "formation_energy_eV_per_atom": -3.047, "structure_is_from": "the Materials Project"}, {"formula": "MgV2O4", "space_group": "I4_1/a", "share_of_atoms": 0.389, "formation_energy_eV_per_atom": -2.7, "structure_is_from": "the Materials Project"}, {"formula": "V", "share_of_atoms": 0.056}], "energy_above_that_mixture_meV_per_atom": -1}, "notes_on_the_results": {"notes": ["Through its 6 O, Mg shares edges with 9 Mg and 3 V, and corners with 3 Mg (Mg–O–Mg 180°) and 3 V. Through its 6 O, V shares edges with 6 Mg and 6 V, and corners with 6 Mg.", "The lowest calculated mixture of competing phases rests on the fitted energy of V, with which that metal's compounds are usually off by 0.1 eV for each of its atoms, and seldom by over 0.3. Alloys and other metal-rich compounds of V are left out in r²SCAN+U, and one of them might lower the mixture.", "A non-collinear magnetic order, of which none was calculated, is likely to be lower.", "In its magnetic order, a distortion strains the crystal by up to 0.3% and shifts atoms by up to 0.05 Å, which is averaged out in the structure that is given. Before that averaging, V has 6 O (2 at 2.15, 2 at 2.16 and 2 at 2.19 Å).", "Occupations of the d shells' natural orbitals, out of 1 for each spin, with U = 1 eV on V: V, majority 0.98, 0.97 × 2, 0.15 × 2 and minority 0.13 × 2, 0.07 × 2, 0.06."]}, "run_times": {"relaxation_and_ground_state": ["The learned potential PET-OMat, first guess at the structure, which DFT may not use (6 atoms): 7 s on 4 vCPUs (AMD EPYC).", "r²SCAN+U single point, 12 runs: from 4 s (6 atoms, 144 k-points, light settings) to 65 s (24 atoms, 144 k-points, spin-polarised) on 4 vCPUs, summing to 2.5 min.", "r²SCAN+U single point, 4 runs (24 atoms, 64 k-points, spin-polarised, light settings): 6 to 10 s each on 16 vCPUs (AMD EPYC), summing to 32 s.", "r²SCAN+U relaxation, 3 runs (spin-polarised, 6 steps): from 8 s (6 atoms, 144 k-points) to 37 s (24 atoms, 48 k-points) on 4 vCPUs, summing to 54 s.", "r²SCAN+U single point with band energies, 2 runs (24 atoms, 144 k-points, spin-polarised): 47 s (bands at 94 k-points) and 54 s (bands at 26 k-points) on 4 vCPUs.", "r²SCAN+U single point with band energies (24 atoms, 144 k-points, bands at 20 k-points, spin-polarised): 9 s on 16 vCPUs (AMD EPYC).", "Together these used 32 vCPU-minutes."]}}